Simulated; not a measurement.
{"material": "amorphous Si₇₈C₂₂ at 2.201 g/cm³", "family": "covalent amorphous films", "design": {"base": "Si", "second": "C", "second_percent": 22, "third": null, "third_percent": 0, "fourth": null, "fourth_percent": 0, "packing": 91}, "nominal_atomic_percent": {"C": 22.0, "Si": 78.0}, "method": "One cell of this glass, which learned potentials quenched from the melt and DFT then relaxed. One cell's values scatter about the glass's. Springs hindered gas molecules from forming while it was hot, and where there is Si they also hinder any O from bonding to C or H. The density is an input. So fast a quench leaves far more dangling bonds than a real film has, and the composition may really crystallise or unmix. VASP then calculated the cells in r²SCAN+rVV10 at one k-point, without spin. A cell counts as relaxed if no force is over 0.15 eV/Å. A learned potential proposes how the ions follow a strain or a field, and directions in which it slides are pinned. That can leave one cell's modulus a fifth too high. The moduli are Voigt's averages, an upper bound. Neighbours are counted within 0.4 Å of the sum of their covalent radii but not across four-membered rings, and their means are over the atoms other than hydrogen. The mean bond length averages each kind of bond's median, and leaves out bonds to hydrogen. The formation energy is from the elements' crystals and molecules, whose runs had their own cutoff and k-meshes, with no correction. The electrons' responses are plain r²SCAN's. The spectrum is of independent electrons on a finer mesh, with the empty bands raised by HSE06's shift. The index is at 633 nm, from ε∞ in a finite field, with that spectrum's dispersion. A defect's absorption can pull a cell's index below √ε∞.", "check_against_measurements": {"summary": "Against measurements on deposited films, at their measured densities, this method's mean error, and its root-mean-square error in a change, were: Young's modulus 15% high and 31% (9 cases, and 4 with no value); index 31% high and 76% (10 cases, and 7 with no value); dielectric constant κ 4% low and 23% (13 cases, and 1 with no value). Over amorphous materials of all sorts, they were 1% high and 2% for 50 bond lengths, and 1% high and 13% for 53 coordination numbers. The index did no better than predicting no change. No formation energy or thermal conductivity was compared.", "properties": {"Young's modulus": {"bar": "missed, with an error in a change of 31%, against a bar of 22% and 143% for predicting no change", "least_change_taken_as_resolved": "37%"}, "dielectric constant κ": {"bar": "missed, with an error in a change of 23%, against a bar of 15% and 40% for predicting no change", "least_change_taken_as_resolved": "27%"}, "mean bond length": {"bar": "missed, with an error in a change of 2.7% among films, against a bar of 2% and 22% for predicting no change", "least_change_taken_as_resolved": "4%"}, "mean coordination number": {"bar": "missed, with an error in a change of 13% (15% among films), against a bar of 10% and 69% for predicting no change", "least_change_taken_as_resolved": "17%"}}, "failed": {"refractive index": "an error in a change of 76%, against a bar of 3.5% and 18% for predicting no change"}}, "atoms_in_the_cell": {"C": 22, "Si": 78}, "density_g_per_cm3": 2.201, "youngs_modulus_gpa": 114.032, "mean_coordination": 3.88, "mean_bond_length_angstrom": 2.182, "formation_energy_ev_per_atom": 0.305, "pressure_gpa": -3.498, "bulk_modulus_gpa": 65.805, "shear_modulus_gpa": 47.075, "hse06_gap_between_levels_at_gamma_ev": 0.533, "failures": ["It gave no response to a field. Its ε∞ was very uneven or far too large, as a level in the gap can make it, and is left out."], "structure_from_the_learned_potential": {"cubic_cell_side_angstrom": 12.281, "positions_angstrom": {"C": [[7.444, 8.991, 4.631], [5.025, 4.72, 3.26], [3.563, 2.183, 7.709], [7.541, 1.527, 4.151], [10.432, 2.757, 4.782], [5.356, 7.798, 2.669], [7.41, 5.605, 1.852], [5.607, 4.073, 9.347], [6.988, 6.406, 4.944], [7.99, 5.23, 11.09], [6.113, 7.428, 11.915], [8.236, 8.505, 1.612], [0.507, 2.703, 7.43], [7.661, 5.906, 7.986], [6.444, 1.687, 7.15], [8.439, 3.036, 9.033], [6.618, 10.853, 2.707], [8.335, 3.87, 5.978], [5.571, 11.706, 5.134], [5.35, 4.46, 6.432], [5.368, 4.3, 0.172], [4.503, 2.095, 4.643]], "Si": [[3.809, 8.007, 3.877], [1.968, 3.245, 10.787], [0.928, 10.364, 0.229], [1.938, 5.285, 6.052], [7.116, 5.187, 6.317], [0.036, 3.841, 1.66], [2.654, 5.49, 10.784], [6.63, 5.632, 0.108], [9.07, 6.825, 10.838], [8.196, 2.441, 7.244], [7.708, 2.057, 10.549], [2.764, 6.909, 0.359], [2.006, 2.838, 8.484], [7.793, 12.095, 9.938], [6.078, 1.213, 5.326], [8.822, 0.13, 4.501], [11.059, 7.82, 7.268], [12.079, 0.358, 2.545], [7.023, 7.724, 8.173], [12.074, 6.836, 3.533], [3.825, 0.782, 8.991], [11.434, 1.506, 8.073], [5.497, 7.622, 10.073], [6.898, 1.774, 2.344], [4.076, 5.805, 6.949], [4.372, 3.993, 1.691], [4.004, 9.497, 10.14], [11.27, 6.893, 11.726], [7.693, 8.488, 12.053], [1.079, 10.619, 2.685], [4.525, 1.646, 2.667], [4.987, 11.575, 3.306], [0.381, 6.227, 7.828], [8.63, 3.07, 4.268], [6.37, 7.984, 5.818], [2.062, 6.307, 3.868], [4.794, 8.042, 0.857], [9.73, 9.624, 1.881], [10.044, 1.367, 6.128], [1.977, 8.676, 11.117], [7.164, 10.813, 4.589], [11.547, 4.122, 7.87], [2.162, 5.065, 1.85], [3.849, 11.403, 5.898], [9.191, 7.008, 8.478], [11.043, 5.871, 1.617], [4.094, 8.089, 6.218], [10.264, 3.108, 9.646], [0.003, 2.508, 11.867], [3.083, 10.264, 3.891], [5.51, 3.177, 11.031], [10.567, 6.634, 5.35], [4.637, 10.449, 12.246], [1.25, 2.905, 5.681], [6.121, 0.273, 8.426], [6.822, 8.998, 2.804], [0.967, 0.465, 0.466], [8.879, 3.693, 11.839], [10.183, 4.317, 5.914], [5.241, 3.091, 7.736], [6.163, 6.109, 3.22], [8.111, 3.836, 1.969], [7.551, 11.943, 1.452], [8.811, 6.782, 2.196], [7.443, 4.639, 9.341], [4.281, 10.924, 8.181], [8.529, 7.38, 4.48], [11.287, 9.093, 0.285], [0.839, 6.818, 10.117], [3.202, 1.53, 5.907], [4.863, 3.875, 4.76], [6.977, 10.826, 11.735], [4.455, 5.624, 9.286], [11.79, 8.92, 2.697], [3.734, 1.69, 11.112], [9.78, 11.879, 2.407], [12.011, 2.509, 3.774], [3.435, 0.315, 0.702]]}}, "structure_relaxed_by_dft": {"cubic_cell_side_angstrom": 12.281, "positions_angstrom": {"C": [[7.441, 8.99, 4.674], [4.969, 4.754, 3.276], [3.609, 2.16, 7.704], [7.573, 1.53, 4.126], [10.457, 2.777, 4.772], [5.35, 7.814, 2.684], [7.366, 5.625, 1.856], [5.652, 4.025, 9.351], [6.983, 6.399, 4.952], [7.947, 5.299, 11.095], [6.081, 7.459, 11.921], [8.231, 8.523, 1.612], [0.562, 2.715, 7.38], [7.7, 5.895, 7.98], [6.486, 1.664, 7.135], [8.524, 3.04, 9.071], [6.641, 10.854, 2.739], [8.355, 3.848, 5.987], [5.57, 11.725, 5.128], [5.379, 4.439, 6.43], [5.335, 4.317, 0.167], [4.535, 2.096, 4.628]], "Si": [[3.796, 8.027, 3.891], [1.981, 3.213, 10.771], [0.956, 10.355, 0.256], [1.953, 5.297, 6.033], [7.148, 5.175, 6.318], [12.271, 3.833, 1.581], [2.688, 5.447, 10.789], [6.593, 5.675, 0.105], [9.061, 6.866, 10.822], [8.262, 2.425, 7.265], [7.81, 2.163, 10.623], [2.76, 6.892, 0.353], [2.049, 2.833, 8.458], [7.365, 12.271, 10.143], [6.112, 1.229, 5.3], [8.842, 0.122, 4.546], [11.091, 7.828, 7.239], [12.064, 0.383, 2.529], [7.057, 7.723, 8.18], [12.062, 6.81, 3.512], [3.838, 0.74, 9.005], [11.56, 1.442, 8.019], [5.505, 7.612, 10.058], [6.899, 1.774, 2.33], [4.098, 5.777, 6.955], [4.358, 4.004, 1.704], [3.994, 9.458, 10.126], [11.259, 6.87, 11.715], [7.682, 8.491, 12.063], [1.048, 10.633, 2.686], [4.529, 1.634, 2.67], [5.011, 11.568, 3.301], [0.355, 6.194, 7.823], [8.646, 3.071, 4.271], [6.36, 7.962, 5.862], [2.058, 6.319, 3.854], [4.766, 8.04, 0.88], [9.742, 9.63, 1.85], [10.125, 1.367, 6.098], [1.96, 8.636, 11.122], [7.186, 10.819, 4.625], [11.534, 4.071, 7.914], [2.126, 5.051, 1.836], [3.827, 11.43, 5.845], [9.22, 7.025, 8.457], [10.999, 5.873, 1.592], [4.079, 8.064, 6.236], [10.34, 3.193, 9.859], [12.218, 2.498, 11.723], [3.076, 10.292, 3.835], [5.507, 3.175, 11.053], [10.548, 6.605, 5.342], [4.573, 10.414, 12.266], [1.283, 2.95, 5.609], [6.122, 0.138, 8.269], [6.826, 8.995, 2.838], [0.849, 0.486, 0.411], [8.957, 3.865, 11.882], [10.198, 4.307, 5.94], [5.29, 3.07, 7.724], [6.138, 6.122, 3.238], [8.076, 3.866, 1.975], [7.572, 11.951, 1.497], [8.787, 6.795, 2.2], [7.478, 4.649, 9.346], [4.228, 10.888, 8.132], [8.526, 7.371, 4.487], [11.301, 9.082, 0.253], [0.848, 6.745, 10.111], [3.207, 1.547, 5.876], [4.879, 3.875, 4.759], [6.905, 10.803, 11.846], [4.484, 5.59, 9.3], [11.791, 8.892, 2.659], [3.749, 1.66, 11.124], [9.786, 11.885, 2.434], [12.021, 2.527, 3.734], [3.311, 0.269, 0.691]]}}, "run_times": ["melt and quenches on learned NEPs in LAMMPS, and an anneal on PET-MAD-S 1.6, 6 runs (100 atoms): 3,444 to 4,108 s each on 4 vCPUs (AMD EPYC).", "r²SCAN+rVV10 relaxation in VASP, 6 runs (100 atoms): 318 to 790 s each on 16 vCPUs (AMD EPYC, Intel Xeon).", "r²SCAN response to a field in VASP (100 atoms): 2,211 s on 16 vCPUs (AMD EPYC).", "r²SCAN+rVV10 force constants in VASP (100 atoms): 563 s on 16 vCPUs (Intel Xeon).", "r²SCAN+rVV10 elastic constants in VASP, 6 runs (100 atoms): 780 to 1,849 s each on 16 vCPUs (AMD EPYC, Intel Xeon).", "HSE06 levels in VASP, 4 runs (100 atoms): 74 to 970 s each on 16 vCPUs (AMD EPYC, Intel Xeon).", "r²SCAN optical spectrum in VASP, 4 runs (100 atoms): 454 to 758 s each on 16 vCPUs (AMD EPYC).", "r²SCAN response to a field in VASP, with no result, 3 runs: 52 to 87 s each on 16 vCPUs (AMD EPYC)."]}